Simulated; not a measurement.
{"formula": "MnNpO4(OH)2", "space_group": "P-1", "property": "refractive index and optical absorption", "method": {"name": "r²SCAN by independent particles, moved to HSE06's gap, without excitons, local fields, phonons or spin–orbit coupling", "program": "dft", "known_error": "In our test on PbTe, whose gap spin–orbit coupling nearly closes, this method falsely made it a solar cell of 28% efficiency."}, "notes": ["Spin–orbit coupling, which is left out, splits a partly filled f shell, and may change the gap and this spectrum markedly.", "HSE06 can hold up moments and open a false gap in a compound that is really a metal, as many with one d electron or a mixed valence are.", "The onsets share the error of HSE06's gap. We have no test on such magnets, and in our tests on four magnetic dioxides of actinides HSE06 missed the measured gap by 0.3 eV on average.", "Coordinates of k are in the reciprocal axes of the conventional cell.", "The remaining notes are on the crystal's structure and ground state.", "A partly filled 5f shell has several states in r²SCAN, and a calculation can end in one that is up to 0.1 eV per atom above the lowest, with another gap and another ranking of the magnetic orders.", "The ground state's moments on neptunium are the spins alone, without the orbital moments that spin–orbit coupling brings. The real moments on neptunium, and their order, may be quite different, or they may vanish.", "r²SCAN puts the filled 5f levels of neptunium too high and the empty ones too low, so the real gap may be much wider than r²SCAN's, as it was by 1.5 to 2 eV in our tests of three dioxides.", "The ground state's two gaps alone don't show whether spin–orbit coupling has inverted the bands.", "r²SCAN can choose the wrong magnetic order, or give one to a crystal that really has none."], "caution": "Some of these results are doubtful; see the notes after them.", "structure": {"cell": {"a": 4.919, "b": 5.001, "c": 5.501, "alpha": 63.91, "beta": 66.19, "gamma": 65.98}, "sites": [["Mn", "1a", 0, 0, 0], ["Np", "1h", 0.5, 0.5, 0.5], ["O", "2i", 0.0681, 0.7761, 0.7679], ["O", "2i", 0.2707, 0.5808, 0.2685], ["O", "2i", 0.3584, 0.128, 0.7589], ["H", "2i", 0.1218, 0.2568, 0.213]], "relaxed_in": "r²SCAN", "starting_structure": "a calculated one from the Alexandria database"}, "values": {"refractive_index_at_long_wavelengths": 2.31, "electronic_permittivity": 5.4, "refractive_index_at_589_nm": 2.55, "refractive_index_at_589_nm_by_polarisation": {"at 46° from b": 2.03, "at 22° from a": 2.65, "at 43° from c": 2.97}, "birefringence_at_long_wavelengths": 0.593, "birefringence_at_589_nm": 0.936, "abbe_number": null, "onset_of_direct_absorption_at_1_per_μm_eV": 2.23, "onset_above_band_gap_eV": 0.13, "onset_of_direct_absorption_at_10_per_μm_eV": 2.98, "direct_absorption_at_589_nm_per_μm": 0, "efficiency_of_an_ideal_solar_cell_0.5_μm_thick_by_direct_absorption_percent": 16.3}, "ground_state": {"method": "r²SCAN", "program": "dft", "energy_above_hull_meV_per_atom": 120, "magnetic_order": "ferromagnetic", "kind_of_order_is_decided_in_this_method": false}, "notes_on_the_results": {"notes": ["Spin–orbit coupling takes much of r²SCAN's gap, so this spectrum, which lacks it, may be far from the real one.", "Every transition is moved up by 1.98 eV, which makes the least direct gap 2.22 eV, as in HSE06. The band gap in HSE06 is 2.10 eV, and without phonons nothing is absorbed between the two.", "The transition across r²SCAN's least direct gap, at the zone-boundary point k = (0.5, 0, 0.5), is weak: its Kane energy 2|p|²/m is 0.03 eV, as a mean over polarisations. No transition at that point up to 3.0 eV higher has a mean Kane energy of 1 eV.", "Some polarisation reaches 1 per μm at 2.22 eV, and at 2.63 eV all of them do, a spread of 0.40 eV. The first polarisation lies at 38° from c and the last at 23° from b, 90° apart.", "Up to 9 eV, the mean ε₂, smoothed by 0.1 eV, has peaks of 4.7 at 3.1 eV, 3.7 at 3.8 eV, 3.9 at 4.9 eV and 5.9 at 6.8 eV.", "The mean index rises by 0.2239 from 656 to 486 nm, for an Abbe number of 6.9, which doesn't count, since the crystal absorbs at or near those wavelengths.", "The mean indices, the absorption, its onsets and the efficiency are from n and k averaged over the three principal polarisations, whose permittivities are the eigenvalues of the complex tensor. The electronic permittivity is the mean of those eigenvalues in the static limit, and so needn't be the mean index squared.", "Sunlight (AM1.5G) offers 12.5 mA/cm² above the band gap of 2.10 eV, of which a film 500 nm thick on a mirror, with no reflection at its front, absorbs 9.9 by direct transitions. With only the radiative loss of a perfect absorber with that gap, a film's efficiency would be 16.3%. That is as uncertain as the absorption near the edge.", "The shift exceeds the gap that it corrects, so the strength of the absorption near the edge is uncertain. Where that absorption is strong, the index is uncertain too, even at long wavelengths. In a magnet one shift for all transitions is crude, and those within an ion's own shell, which colour many such crystals, are missing. With Np, spin–orbit coupling could lower the edge by anything from almost nothing to about 1.2 eV, and no value from this spectrum is corrected for that. If p, d or f levels of Np form a band edge, spin–orbit coupling mixes them, which can brighten a weak or forbidden transition, though not one that parity forbids, and can shrink the spread between polarisations. r²SCAN misplaces the f levels of Np, so the transitions from or to them are unreliable.", "The remaining notes are on the crystal's structure and ground state.", "The magnetic order is undecided, since the lowest states are too close to rank with confidence.", "The gap depends on the order: in r²SCAN and on the same k-points, another state, with opposed spins and no net moment, has a gap that is 0.14 eV wider."]}, "run_times": {"this_property": ["HSE06 single point with band energies, 2 runs (10 atoms, 80 k-points, bands at 4 k-points, spin-polarised): 2.0 to 3.6 min each on 16 vCPUs (Intel Xeon).", "PBEsol+U single point, 2 runs (10 atoms, 3×3×3 k-mesh, spin-polarised): 9 to 12 s each on 4 vCPUs (Intel Xeon).", "PBEsol+U search for the lowest filling of the orbitals (10 atoms, 3×3×3 k-mesh, spin-polarised, light settings): 10 s on 4 vCPUs (Intel Xeon).", "r²SCAN single point with independent-particle optics, 2 runs (10 atoms, 384 k-points, spin-polarised): 57 s (1 k-point for the optics, 29 empty bands) and 5.1 min (43 empty bands, k·p interpolation between the k-points) on 16 vCPUs (Intel Xeon).", "Together these used 3.1 vCPU-hours."]}}